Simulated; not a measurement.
{"formula": "Li2MnCr2Ti2(PO4)6", "space_group": "P-1", "property": "orbital make-up of the electronic states", "method": {"name": "r²SCAN+U (U = 1.7 eV on Mn, 1 eV on Cr and 1.4 eV on Ti), with Löwdin's projections of the states", "program": "our DFT code", "known_error": "In our tests on eleven compounds of Cr to Ni, VASP's U, which acts on other orbitals than our DFT code's, gave the d states 1 to 9 points more of the valence edge, in one made the lowest empty state another band's, and moved the d states' centre up by up to 0.4 eV and the anion's p down by up to 0.6 in the five where those were compared, while another choice of orbitals often changes a share by 10 to 60% of itself."}, "notes": ["Our DFT code projects the states on free atoms' orbitals, made orthogonal by Löwdin's method, and our own script averages over energy, so counts and shares are approximate.", "A shell's centre is the mean energy of the middle 80% of its filled states, over all its element's atoms, and its marks are the means around their 10% and 90% points. Its count includes its share of the bonds, so a formally empty shell has one too.", "What a shell has below the lowest energy that is counted, as in the 2s bands of N, O and F, is left out, so its count can be short.", "Energies are from the valence-band top, and states are counted down to −12 eV. A shell may have gaps between its marks, so its centre is a mean and needn't be a level. Weight in a distant band can pull a mark far out, and the centre too.", "The U lowers the filled states of the shell that it acts on and raises the empty ones, so these figures depend on its size.", "The shares of the highest filled and the lowest empty state are means over any states that are degenerate with them. Those within 0.3 eV can differ, since a flatter band nearby can outweigh that state.", "The rest of the states lies in shells that aren't named, such as most elements' outer s, or in no orbital, as between the atoms. Most metals' empty p shells aren't projected on, so their neighbours' counts and shares take in part of that weight.", "The remaining notes are on the crystal's structure and ground state.", "In our tests on oxides, the gap in r²SCAN with a U missed measured ones by 0.5 eV on average, and was about as often too wide as too narrow.", "r²SCAN+U can choose the wrong magnetic order, or give one to a crystal that really has none."], "caution": "The crystal's structure or ground state is in some doubt; see the notes after the results.", "values": {"filled_shells": {"Mn 3d": {"electrons_per_atom": 5.1, "centre_eV": -2.16, "lower_mark_eV": -4.5, "upper_mark_eV": -0.4}, "Cr 3d": {"electrons_per_atom": 4.0, "centre_eV": -2.26, "lower_mark_eV": -6.2, "upper_mark_eV": -0.2}, "Ti 3d": {"electrons_per_atom": 1.9, "centre_eV": -4.65, "lower_mark_eV": -7.9, "upper_mark_eV": -1.9}, "P 3p": {"electrons_per_atom": 1.0, "centre_eV": -5.84, "lower_mark_eV": -7.0, "upper_mark_eV": -3.0}, "O 2p": {"electrons_per_atom": 5.0, "centre_eV": -3.59, "lower_mark_eV": -7.1, "upper_mark_eV": -1.2}}, "shares_within_0.3_eV_of_the_valence_band_top_percent": {"O 2p": 48, "Cr 3d": 38, "Mn 3d": 9, "P 3p": 1, "the rest": 3}, "shares_within_0.3_eV_of_the_conduction_band_bottom_percent": {"Ti 3d": 80, "O 2p": 13, "P 3p": 2, "Cr 3d": 1, "the rest": 4}, "shares_of_the_highest_filled_state_percent": {"O 2p": 52, "Cr 3d": 44, "the rest": 3}, "shares_of_the_lowest_empty_state_percent": {"Ti 3d": 80, "O 2p": 10, "Cr 3d": 3, "P 3p": 2, "the rest": 4}, "other_spins_edge_below_the_valence_band_top_eV": 0.16, "other_spins_edge_above_the_conduction_band_bottom_eV": 0.01, "top_and_bottom_have_opposite_spins": false}, "structure": {"cell": {"a": 8.517, "b": 8.518, "c": 8.544, "alpha": 90.51, "beta": 119.81, "gamma": 119.48}, "sites": [["Li", "2i", 0.1477, 0.6725, 0.4395], ["Mn", "1a", 0, 0, 0], ["Cr", "2i", 0.2858, 0.1391, 0.4258], ["Ti", "2i", 0.2873, 0.6384, 0.9221], ["P", "2i", 0.2095, 0.2436, 0.7539], ["P", "2i", 0.2142, 0.4629, 0.2515], ["P", "2i", 0.4994, 0.0395, 0.2502], ["O", "2i", 0.0146, 0.4289, 0.244], ["O", "2i", 0.0345, 0.0706, 0.7655], ["O", "2i", 0.1573, 0.3953, 0.7405], ["O", "2i", 0.2041, 0.2776, 0.2464], ["O", "2i", 0.2037, 0.5044, 0.0739], ["O", "2i", 0.209, 0.1997, 0.583], ["O", "2i", 0.3048, 0.0339, 0.2274], ["O", "2i", 0.3401, 0.7624, 0.7438], ["O", "2i", 0.3556, 0.9686, 0.5551], ["O", "2i", 0.4007, 0.8775, 0.0815], ["O", "2i", 0.4099, 0.6364, 0.432], ["O", "2i", 0.4309, 0.3172, 0.9433]], "relaxed_in": "r²SCAN+U (U = 1.7 eV on Mn, 1 eV on Cr and 1.4 eV on Ti)", "starting_structure": "a calculated one from the Materials Project"}, "ground_state": {"method": "r²SCAN+U", "program": "our DFT code", "energy_above_hull_meV_per_atom": 5, "magnetic_order": "ferrimagnetic", "kind_of_order_is_decided_in_this_method": false}, "notes_on_the_results": {"notes": ["The remaining notes are on the crystal's structure and ground state.", "The crystal's relaxation began in space group P1 with 37 atoms in the primitive cell, and ended within 0.03 Å of the higher symmetry of space group P-1.", "The magnetic order is undecided, since the lowest states are too close to rank with confidence."]}, "run_times": {"this_property": ["Our DFT code, r²SCAN+U single point with density of states (37 atoms, 4×4×4 k-mesh, 576-point k-mesh for the density of states, spin-polarised): 13 min on 16 vCPUs (Intel Xeon)."]}}